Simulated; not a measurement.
{"formula": "K3AgMn2Br8", "space_group": "P-3m1", "property": "refractive index and optical absorption", "method": {"name": "r²SCAN+U+rVV10 by independent particles, moved to HSE06's gap, without excitons, local fields, phonons or spin–orbit coupling", "program": "dft", "known_error": "We have no test on magnets, and in our tests on 54 other crystals with direct gaps over 1.2 eV, it missed the refractive index measured below the gap by 3% on average."}, "notes": ["In a magnet one shift for all transitions is crude, and those within an ion's own shell, which colour many such crystals, are missing.", "The onsets share the error of HSE06's gap. We have no test on such magnets, and in our tests on 44 magnetic insulators of 3d metals HSE06 missed the measured gap by 0.7 eV on average.", "The remaining notes are on the crystal's structure and ground state.", "In our tests on five chlorides and bromides, the gap in r²SCAN with a U was up to 1.5 eV too narrow.", "r²SCAN+U+rVV10 can choose the wrong magnetic order, or give one to a crystal that really has none."], "caution": "Some of these results are doubtful; see the notes after them.", "values": {"refractive_index_at_long_wavelengths": 1.76, "electronic_permittivity": 3.1, "refractive_index_at_589_nm": 1.8, "refractive_index_at_589_nm_by_polarisation": {"across c": 1.79, "along c": 1.83}, "birefringence_at_long_wavelengths": 0.038, "birefringence_at_589_nm": 0.039, "abbe_number": 26, "onset_of_direct_absorption_at_1_per_μm_eV": 4.29, "onset_above_band_gap_eV": 0.62, "onset_of_direct_absorption_at_10_per_μm_eV": 5.0, "direct_absorption_at_589_nm_per_μm": 0, "efficiency_of_an_ideal_solar_cell_0.5_μm_thick_by_direct_absorption_percent": 0.0}, "structure": {"cell": {"a": 7.597, "c": 9.321}, "sites": [["K", "1a", 0, 0, 0], ["K", "2d", "1/3", "2/3", 0.409], ["Ag", "1b", 0, 0, 0.5], ["Mn", "2d", "1/3", "2/3", 0.8154], ["Br", "2d", "1/3", "2/3", 0.076], ["Br", "6i", 0.1635, 0.8365, 0.6925]], "relaxed_in": "r²SCAN+U+rVV10 (U = 1.7 eV on Mn)", "starting_structure": "a calculated one from the Alexandria database"}, "ground_state": {"method": "r²SCAN+U+rVV10", "program": "dft", "energy_above_hull_meV_per_atom": 94, "magnetic_order": "antiferromagnetic"}, "notes_on_the_results": {"notes": ["Every transition is moved up by 0.72 eV, which makes the least direct gap 3.70 eV, as in HSE06. The band gap in HSE06 is 3.66 eV, and without phonons nothing is absorbed between the two.", "The transition across r²SCAN+U+rVV10's least direct gap is forbidden or nearly so: its Kane energy 2|p|²/m is under 0.01 eV. The first transition at that point whose mean Kane energy is 1 eV or more lies 0.58 eV higher.", "Direct absorption that is under 1 per μm, but can still matter in a thick piece, begins at the least direct gap of 3.70 eV.", "Some polarisation reaches 1 per μm at 4.26 eV, and at 4.70 eV all of them do, a spread of 0.45 eV. By axis, it is first reached at 4.26 eV across c and 4.70 eV along c.", "Up to 11 eV, the mean ε₂, smoothed by 0.1 eV, has peaks of 3.1 at 6.2 eV and 3.9 at 9.6 eV.", "The order of its spins splits polarisations that the given structure makes alike, so the spread of the onsets is unsure, and the birefringence may owe something to that order."]}, "run_times": {"this_property": ["HSE06 single point with band energies (28 atoms, 8 k-points, bands at 4 k-points, spin-polarised): 1.7 min on 32 vCPUs (Intel Xeon).", "r²SCAN+U+rVV10 single point with independent-particle optics (28 atoms, 72 k-points, 312 bands, k·p interpolation between the k-points, spin-polarised): 3.6 min on 16 vCPUs (AMD EPYC).", "r²SCAN+U+rVV10 single point with independent-particle optics (28 atoms, 72 k-points, 1 k-point for the optics, 85 empty bands, spin-polarised): 2.8 min on 16 vCPUs (Intel Xeon).", "Together these used 2.6 vCPU-hours."]}}